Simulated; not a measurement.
{"material": "amorphous SiO₂/largely crystalline HfO₂ with an oxide layer of 50% W and 50% Yb, at 10.9×10¹⁴ cations/cm²", "family": "thinner and thicker dipole layers between amorphous silica and largely crystalline hafnia", "design": {"dopant": "Yb", "codopant": "W", "share": 50, "cations": 12}, "added_cations_1e14_per_cm2": {"W": 5.44, "Yb": 5.44}, "method": "Learned potentials made this structure. NEP89 quenched the two films, and PET-MAD relaxed them, and then, with every mass set to 25 u, melted the middle of the stack at 5000 K, held it at 3200 K for 4.5 ps, cooled it to 1400 K in 9 ps and then to 100 K, and relaxed it. r²SCAN in VASP at 420 eV (PAW, Γ point, dipole correction) then relaxed it for up to 12 steps, towards 0.12 eV/Å. Atoms tagged 0 stayed where the potentials put them, and those tagged 2 moved as one body. A threshold shift is the vacuum step of a blank, which is the same stack with a layer of HfO₂, less this stack's. The learned potential is poor for open 4f shells, so it melted Lu in place of Yb, and only the DFT relaxation tells the two apart. There Yb is trivalent, with its 4f electrons held in the core, so their levels are left out of the gap. Our DFT code has no PAW file of Eu, Gd or Yb with 4f in the core, so VASP calculated these cells. The undoped ones are our DFT code's. The blank's layer has as many cations as this one. What HSE06 adds to the blank is taken from a blank with eight. No cell was tested for whether bonds still join the silica to the hafnia.", "check_against_measurements": "At this dose the method failed its check. With La, Al and Y, mean shifts from the blank were 0.37 V off, where predicting no shift gives 0.29, though the three came out in the measured order. From the stack with no layer, which wasn't the check's zero, they were 0.20 V off. The measured values were interpolated or scaled from other doses, and the other elements and quantities are unchecked at this one. No measured shift was compared for W. No measured shift was compared for Yb.", "limits": "There is no silicon channel, gate metal or fixed charge, and the layer was put at the interface by hand. The potentials have no explicit long-range electrostatics. PET-MAD's energies favour large dipoles more than r²SCAN's do, so it probably exaggerates differences between layers. The slab's free faces can set its gap. The melt's height is fixed by an assumed volume for each oxide, which the added thickness mostly repeats.", "note": "This is one small glass. Its step scatters from glass to glass by 0.6 to 1.2 V, depending on the layer, so only the mean of many is a prediction. A state's shares are of its weight inside VASP's PAW spheres, and another division would give other shares.", "zero_of_the_shifts": "The blank only adds HfO₂ to HfO₂, which should shift nothing, yet its vacuum step lies 0.41 ± 0.05 V from that of the stack with no layer, for an unknown cause. So the zero of these shifts is unsure by about that much, and those from the blank were mostly more negative than the measured ones. This layer's mean shift is negative from the blank and positive from the stack with no layer, so the calculation doesn't show which way it moves a threshold.", "threshold_shift_of_all_cells_V": {"mean": -0.281, "standard_error": 0.092, "cells": 128, "mean_from_the_stack_with_no_layer": 0.129}, "r2SCAN": {"vacuum_step_hafnia_less_silica_eV": -2.859, "slab_gap_eV": 2.499, "highest_filled_state_shares": {"O": 0.9, "Si": 0.01, "Hf": 0.0, "Yb": 0.09, "W": 0.0}, "lowest_empty_state_shares": {"O": 0.24, "Si": 0.0, "Hf": 0.03, "Yb": 0.04, "W": 0.69}, "threshold_shift_V": 0.788, "largest_force_left_eV_per_angstrom": 0.408, "dopants": {"W": {"effective_coordination_number": 4.59, "oxygen_bond_angstrom": 1.841, "share_of_its_oxygens_on_Si": 0.17, "share_of_its_oxygens_on_Hf": 0.38}, "Yb": {"effective_coordination_number": 4.71, "oxygen_bond_angstrom": 2.156, "share_of_its_oxygens_on_Si": 0.37, "share_of_its_oxygens_on_Hf": 0.22}}, "Si_O_Si_bridges": 41, "oxygens_on_one_Si": 14, "O_O_bonds": 0}, "structure_from_the_learned_potentials": {"cell_angstrom": [10.5, 10.5, 32.0], "elements": "O O O Si O O Si Si O O O O O O Si O O Si Si O O O Si O O Si Si Si Si O O O Si Si O O O O O O O O O Si O Si O O O O O O Si Si Si O Si O Si O Si O O Si O Si Si O O O O O O O Hf Hf O O O Hf O O O Hf O Hf Hf O O O O Hf O Hf O O Hf O Hf O Hf O O Hf O Hf O O O O O O Hf O O O O Hf Hf Hf O O O O O Hf O Hf O O O Hf Hf Hf O O Hf O Hf O O O O O Yb O O W O O Yb O O O O W O O W O O O O W O O Yb O O Yb W O Yb O O O O O W O O O Yb", "tags": "010101000100110001111001111100000010100001110011001100111000000011110011212111122111122221111111211112222122122221112211222111121211211221221121111111111111111111111111111111111111111", "positions_angstrom": [[1.491, 1.993, 9.056], [2.453, 3.683, 10.854], [9.067, 2.102, 5.55], [6.046, 6.756, 11.372], [9.126, 8.83, 7.707], [3.256, 2.029, 12.796], [10.117, 4.784, 8.431], [3.852, 3.66, 6.719], [1.049, 8.034, 7.774], [5.423, 8.03, 10.505], [8.272, 7.332, 5.707], [5.706, 0.946, 8.277], [8.322, 3.82, 11.738], [0.251, 10.235, 9.1], [5.2, 6.271, 7.333], [8.322, 10.027, 5.512], [3.523, 3.583, 8.279], [0.531, 1.05, 9.932], [2.483, 3.526, 12.47], [3.933, 6.41, 15.13], [8.046, 1.312, 12.196], [2.605, 4.09, 5.806], [10.39, 8.672, 8.71], [1.4, 0.719, 11.292], [6.234, 1.767, 15.501], [8.81, 5.291, 11.231], [8.375, 2.375, 11.039], [3.331, 9.497, 17.173], [1.323, 4.971, 6.181], [8.034, 4.657, 5.904], [4.728, 7.453, 6.328], [4.507, 6.543, 8.781], [7.152, 0.854, 9.028], [3.943, 8.838, 6.623], [2.843, 8.085, 10.518], [4.949, 4.838, 6.629], [9.845, 4.884, 10.003], [9.481, 3.463, 7.728], [6.614, 1.457, 5.831], [8.233, 0.871, 7.809], [0.058, 4.29, 5.442], [7.329, 2.292, 9.805], [4.857, 5.646, 11.6], [4.097, 7.943, 9.485], [1.112, 4.947, 7.809], [1.286, 8.006, 6.162], [9.802, 1.94, 10.412], [3.704, 1.546, 10.248], [4.82, 10.1, 6.197], [6.773, 6.34, 7.594], [7.974, 6.606, 15.981], [7.16, 10.283, 10.238], [9.26, 3.594, 6.11], [5.319, 1.043, 6.686], [2.837, 2.775, 9.519], [3.189, 4.695, 13.273], [2.977, 0.914, 11.558], [9.29, 6.03, 7.792], [9.034, 8.709, 6.083], [0.013, 8.662, 5.434], [8.076, 6.075, 6.711], [2.578, 8.879, 5.773], [1.52, 6.485, 5.684], [8.101, 0.973, 6.186], [5.944, 0.056, 12.813], [2.788, 8.518, 12.079], [7.284, 10.375, 11.928], [10.137, 7.928, 10.077], [3.565, 8.89, 8.202], [4.25, 2.17, 6.29], [6.132, 7.044, 13.031], [0.969, 6.031, 16.256], [6.986, 5.306, 25.86], [1.217, 1.737, 20.329], [4.274, 5.543, 25.96], [4.101, 5.217, 22.156], [1.46, 6.979, 18.869], [2.777, 0.084, 18.335], [1.601, 10.494, 22.406], [4.39, 1.641, 25.999], [8.298, 0.192, 26.002], [3.927, 2.66, 17.253], [5.323, 3.589, 22.538], [8.667, 8.573, 21.994], [4.991, 7.006, 21.726], [7.055, 7.234, 25.174], [1.492, 3.499, 24.391], [5.352, 7.256, 26.393], [0.072, 3.424, 25.979], [0.976, 4.072, 18.536], [10.226, 3.414, 21.744], [6.259, 0.484, 20.268], [5.506, 10.22, 18.719], [1.435, 7.26, 21.125], [8.428, 1.168, 23.616], [7.806, 3.938, 22.875], [9.648, 9.014, 25.795], [3.524, 9.426, 23.825], [4.268, 6.916, 19.391], [8.019, 0.042, 18.885], [2.369, 0.003, 20.578], [8.114, 7.992, 26.567], [8.401, 6.116, 24.029], [9.264, 5.043, 25.554], [5.781, 1.89, 24.567], [1.509, 3.835, 20.722], [2.804, 2.05, 24.918], [4.984, 5.33, 24.145], [9.42, 10.284, 21.054], [2.42, 4.956, 25.397], [3.069, 10.433, 26.159], [8.573, 8.947, 24.085], [6.476, 3.812, 24.412], [9.622, 8.651, 17.485], [4.383, 0.18, 21.234], [7.822, 6.797, 21.626], [10.347, 6.703, 26.04], [4.263, 8.87, 25.629], [9.592, 1.565, 21.982], [4.699, 8.89, 22.25], [4.721, 3.591, 26.474], [5.582, 10.451, 26.12], [8.109, 3.23, 25.458], [0.831, 9.2, 19.964], [3.167, 3.133, 19.625], [9.252, 5.323, 22.226], [2.416, 3.883, 22.564], [9.475, 1.735, 25.336], [10.324, 7.497, 22.409], [0.296, 0.286, 25.947], [5.25, 4.862, 20.277], [6.701, 3.556, 21.081], [6.918, 0.05, 24.494], [7.87, 6.489, 19.566], [8.153, 9.137, 12.378], [2.967, 7.284, 25.855], [1.777, 0.154, 24.426], [0.283, 5.589, 20.785], [1.384, 6.761, 24.648], [5.889, 8.705, 24.226], [0.379, 1.788, 23.819], [0.128, 5.051, 23.931], [0.926, 8.73, 24.763], [6.688, 9.635, 21.942], [4.793, 0.811, 14.249], [2.41, 6.703, 22.894], [1.343, 8.519, 12.782], [0.084, 2.598, 14.63], [7.455, 6.166, 10.804], [9.074, 3.413, 15.171], [7.004, 3.706, 15.679], [8.194, 4.684, 20.382], [4.488, 10.188, 16.133], [10.053, 8.006, 14.633], [1.192, 2.538, 16.01], [9.719, 9.812, 19.05], [9.33, 5.943, 18.156], [0.04, 0.62, 18.208], [4.716, 5.889, 13.597], [10.207, 0.972, 14.298], [7.592, 9.387, 15.692], [3.532, 7.56, 13.118], [5.722, 2.369, 19.665], [0.591, 5.753, 17.96], [6.18, 7.168, 19.008], [3.464, 10.034, 12.232], [9.862, 8.07, 12.118], [5.798, 4.61, 14.264], [7.773, 1.804, 21.096], [6.425, 0.163, 16.961], [8.817, 8.117, 15.898], [2.188, 9.074, 16.102], [1.917, 2.021, 18.04], [6.304, 3.986, 17.654], [3.178, 8.465, 20.769], [3.929, 5.324, 18.11], [3.832, 8.182, 17.965], [8.937, 8.149, 19.906], [4.665, 3.71, 18.495], [2.812, 5.686, 20.588], [0.993, 3.321, 13.145], [9.575, 6.053, 12.384], [1.967, 7.529, 14.81]]}, "structure_after_r2SCAN": {"cell_angstrom": [10.5, 10.5, 32.0], "elements": "O O O Si O O Si Si O O O O O O Si O O Si Si O O O Si O O Si Si Si Si O O O Si Si O O O O O O O O O Si O Si O O O O O O Si Si Si O Si O Si O Si O O Si O Si Si O O O O O O O Hf Hf O O O Hf O O O Hf O Hf Hf O O O O Hf O Hf O O Hf O Hf O Hf O O Hf O Hf O O O O O O Hf O O O O Hf Hf Hf O O O O O Hf O Hf O O O Hf Hf Hf O O Hf O Hf O O O O O Yb O O W O O Yb O O O O W O O W O O O O W O O Yb O O Yb W O Yb O O O O O W O O O Yb", "tags": "010101000100110001111001111100000010100001110011001100111000000011110011212111122111122221111111211112222122122221112211222111121211211221221121111111111111111111111111111111111111111", "positions_angstrom": [[1.491, 1.993, 9.056], [2.524, 3.7, 10.798], [9.067, 2.102, 5.55], [6.138, 6.705, 11.229], [9.126, 8.83, 7.707], [3.338, 2.036, 12.724], [10.117, 4.784, 8.431], [3.852, 3.66, 6.719], [1.049, 8.034, 7.774], [5.492, 8.022, 10.448], [8.272, 7.332, 5.707], [5.706, 0.946, 8.277], [8.348, 3.828, 11.729], [0.263, 10.225, 9.108], [5.2, 6.271, 7.333], [8.322, 10.027, 5.512], [3.523, 3.583, 8.279], [0.541, 1.041, 9.937], [2.574, 3.533, 12.398], [4.221, 6.295, 15.032], [7.997, 1.349, 12.213], [2.605, 4.09, 5.806], [10.39, 8.672, 8.71], [1.45, 0.702, 11.274], [6.567, 1.57, 15.32], [8.849, 5.284, 11.178], [8.372, 2.378, 11.035], [3.703, 9.181, 16.888], [1.323, 4.971, 6.181], [8.034, 4.657, 5.904], [4.728, 7.453, 6.328], [4.507, 6.543, 8.781], [7.152, 0.854, 9.028], [3.943, 8.838, 6.623], [2.901, 8.091, 10.498], [4.949, 4.838, 6.629], [9.913, 4.845, 10.006], [9.481, 3.463, 7.728], [6.614, 1.457, 5.831], [8.233, 0.871, 7.809], [0.058, 4.29, 5.442], [7.327, 2.298, 9.804], [4.97, 5.575, 11.463], [4.134, 7.952, 9.46], [1.112, 4.947, 7.809], [1.286, 8.006, 6.162], [9.803, 1.895, 10.455], [3.732, 1.526, 10.196], [4.82, 10.1, 6.197], [6.773, 6.34, 7.594], [8.156, 5.969, 15.649], [7.208, 10.283, 10.235], [9.26, 3.594, 6.11], [5.319, 1.043, 6.686], [2.854, 2.758, 9.488], [3.233, 4.724, 13.212], [3.032, 0.892, 11.514], [9.29, 6.03, 7.792], [9.034, 8.709, 6.083], [0.013, 8.662, 5.434], [8.076, 6.075, 6.711], [2.578, 8.879, 5.773], [1.52, 6.485, 5.684], [8.101, 0.973, 6.186], [5.987, -0.058, 12.771], [2.933, 8.489, 12.059], [7.351, 10.358, 11.914], [10.154, 7.906, 10.064], [3.565, 8.89, 8.202], [4.25, 2.17, 6.29], [6.325, 6.926, 12.899], [1.335, 5.561, 15.914], [7.382, 4.883, 25.419], [1.516, 1.324, 20.002], [4.67, 5.12, 25.519], [4.499, 4.782, 21.728], [1.877, 6.588, 18.484], [3.203, -0.259, 18.094], [1.968, 10.05, 22.009], [4.787, 1.218, 25.558], [8.694, -0.231, 25.561], [4.238, 2.282, 16.842], [5.725, 3.152, 22.122], [9.045, 8.157, 21.573], [5.355, 6.587, 21.287], [7.452, 6.811, 24.732], [1.888, 3.076, 23.95], [5.749, 6.833, 25.952], [0.468, 3.001, 25.538], [1.331, 3.639, 18.174], [10.597, 3.038, 21.351], [6.646, 0.079, 19.881], [5.995, 9.735, 18.348], [1.822, 6.848, 20.722], [8.841, 0.736, 23.188], [8.183, 3.545, 22.438], [10.045, 8.591, 25.354], [3.923, 9.008, 23.395], [4.608, 6.508, 18.974], [8.438, -0.264, 18.52], [2.751, -0.422, 20.189], [8.511, 7.569, 26.125], [8.797, 5.693, 23.588], [9.66, 4.62, 25.113], [6.177, 1.467, 24.125], [1.868, 3.431, 20.341], [3.201, 1.627, 24.477], [5.38, 4.907, 23.704], [9.815, 9.868, 20.674], [2.816, 4.533, 24.956], [3.465, 10.01, 25.718], [8.969, 8.524, 23.644], [6.872, 3.389, 23.971], [9.878, 8.222, 17.151], [4.766, -0.257, 20.832], [8.202, 6.38, 21.214], [10.744, 6.28, 25.598], [4.66, 8.447, 25.188], [10.023, 1.166, 21.546], [5.096, 8.468, 21.829], [5.118, 3.168, 26.033], [5.978, 10.028, 25.679], [8.505, 2.807, 25.017], [1.212, 8.768, 19.586], [3.513, 2.684, 19.27], [9.63, 4.915, 21.798], [2.812, 3.476, 22.146], [9.872, 1.312, 24.895], [10.704, 7.077, 21.976], [0.692, -0.137, 25.506], [5.596, 4.402, 19.897], [7.096, 3.126, 20.656], [7.314, -0.373, 24.053], [8.216, 6.074, 19.174], [8.311, 9.187, 12.356], [3.363, 6.861, 25.414], [2.174, -0.269, 23.985], [0.654, 5.189, 20.342], [1.78, 6.338, 24.207], [6.285, 8.282, 23.785], [0.778, 1.384, 23.381], [0.522, 4.632, 23.5], [1.322, 8.307, 24.321], [7.086, 9.223, 21.535], [4.936, 0.865, 14.184], [2.799, 6.282, 22.476], [1.503, 8.407, 12.779], [0.328, 2.288, 14.422], [7.533, 6.134, 10.634], [9.399, 3.079, 15.167], [7.31, 3.578, 15.364], [8.562, 4.275, 19.958], [4.797, 9.978, 15.892], [10.267, 7.58, 14.473], [1.59, 2.074, 15.666], [10.088, 9.41, 18.679], [9.683, 5.582, 17.767], [0.466, 0.174, 17.802], [4.916, 5.773, 13.463], [10.39, 0.704, 13.932], [7.767, 8.819, 15.41], [3.742, 7.489, 13.005], [6.097, 1.929, 19.253], [0.958, 5.344, 17.625], [6.519, 6.67, 18.581], [3.533, 10.027, 12.196], [9.992, 8.049, 12.097], [5.912, 4.354, 14.003], [8.181, 1.404, 20.705], [6.82, -0.182, 16.572], [8.972, 7.542, 15.668], [2.477, 8.806, 15.904], [2.24, 1.612, 17.682], [6.641, 3.666, 17.364], [3.542, 8.062, 20.392], [4.222, 4.913, 17.74], [4.215, 7.841, 17.627], [9.235, 7.768, 19.516], [4.991, 3.302, 18.129], [3.184, 5.266, 20.193], [1.066, 3.274, 13.014], [9.56, 6.06, 12.352], [2.206, 7.262, 14.607]]}, "run_times": ["melt and quench of 2 cells with the learned potential PET-MAD, 64 runs (183 atoms): 2,363 to 5,221 s each on 4 vCPUs (AMD EPYC, Intel Xeon).", "r²SCAN relaxation in VASP, 128 runs (183 atoms): 1,918 to 6,652 s each on 16 vCPUs (AMD EPYC, Intel Xeon).", "HSE06 single point in VASP, 4 runs (183 atoms): 1,917 to 3,871 s each on 16 vCPUs (AMD EPYC)."]}